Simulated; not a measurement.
{"formula": "In4Ga5Bi", "space_group": "Pmmn", "property": "plasma frequency and Fermi velocity", "method": {"name": "r²SCAN", "program": "The DFT code and BoltzTraP2 26.3.1", "known_error": "In our tests on 28 metals, its plasma frequencies missed the measured ones by 13% in the median and were mostly too high, most of all in the magnets Fe and FeSn, at 1.7 and 2.6 times the measured."}, "notes": ["BoltzTraP2 interpolated the bands from 10065 irreducible k-points. The sums over the Fermi surface are at 300 K, without spin–orbit coupling. The plasma frequency is Drude's, unscreened. All electrons are taken to have one mean free path λ, which isn't calculated. Correlations that make electrons heavier are left out."], "caution": "The crystal's structure or ground state is in some doubt; see the notes after the results.", "structure": {"origin_choice": 2, "cell": {"a": 8.702, "b": 12.185, "c": 4.46}, "sites": [["In", "4e", 0.25, 0.5466, 0.1437], ["In", "4f", 0.0269, 0.25, 0.022], ["Ga", "2a", 0.25, 0.25, 0.4751], ["Ga", "8g", 0.0914, 0.0644, 0.6594], ["Bi", "2b", 0.25, 0.75, 0.5468]], "relaxed_in": "r²SCAN", "starting_structure": "a calculated one from the Alexandria database"}, "values": {"plasma_frequency_eV": 5.14, "rms_fermi_velocity_1e5_m_per_s": 7.81, "resistivity_times_mean_free_path_1e-16_ohm_m2": 15.7, "lowest_plasma_frequency_eV": 4.28, "highest_plasma_frequency_eV": 6.07, "resistivity_times_mean_free_path_along_best_axis_1e-16_ohm_m2": 12.0, "resistivity_times_mean_free_path_along_worst_axis_1e-16_ohm_m2": 21.4}, "ground_state": {"method": "r²SCAN", "program": "dft", "energy_above_hull_meV_per_atom": 97, "magnetic_order": "none"}, "notes_on_the_results": {"notes": ["The plasma frequency is 6.07 eV along a, 4.91 along c and 4.28 along b, with a root mean square of 5.14. On their own k-mesh, these sums have 0.39 states per eV and atom at the Fermi level.", "The resistivity times λ is 12.0 × 10⁻¹⁶ Ω m² along a, 16.5 along c and 21.4 along b, with a harmonic mean of 15.7.", "The remaining notes are on the crystal's structure and ground state.", "The crystal's relaxation moved far from the starting structure."]}, "run_times": {"this_property": ["r²SCAN single point with band energies, 23 runs (20 atoms, 120 k-points): from 30 s (bands at 40 k-points) to 5.3 min (bands at 1,202 k-points) on 16 vCPUs (Intel Xeon), summing to 55 min.", "BoltzTraP2, band interpolation and Boltzmann transport, 5 runs (20 atoms): from 5 s (12 bands, 90 irreducible k-points) to 20 s (14 bands, 1,392 irreducible k-points) on 4 vCPUs (AMD EPYC), summing to 49 s.", "BoltzTraP2, band interpolation and Boltzmann transport, 2 runs (20 atoms, 14 bands): 56 s (3,608 irreducible k-points) and 5.5 min (10,065 irreducible k-points) on 32 vCPUs (AMD EPYC).", "Together these used 18 vCPU-hours."]}}